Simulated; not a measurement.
{"formula": "Nb2PdSe4S2", "space_group": "C2/m", "property": "Bader charges", "method": {"name": "r²SCAN+rVV10, with Bader's analysis of the density", "program": "our DFT code", "known_error": "In our tests on over 100 crystals, our DFT code's and VASP's mean charges of an element differed by 0.01 e in the median, and by about 0.3 e at most, in perchlorates, where our DFT code's match a calculation with all the electrons."}, "notes": ["Sites are numbered by element in the order of the structure's list, and are given only where an element's atoms differ by 0.05 e or more.", "A Bader charge is not an oxidation state: in a salt it's usually smaller, and in an alloy it also counts how the atoms share the space.", "Our own script averages the atoms' charges, and gives any maximum of the density on a bond between two like atoms of a non-metal or metalloid to those atoms.", "Electrons between the atoms, as in an electride, count as an atom's unless the density has a maximum there."], "structure": {"cell": {"a": 12.382, "b": 3.337, "c": 10.162, "beta": 114.88}, "sites": [["Pd", "2a", 0, 0, 0], ["Nb", "4i", 0.3241, 0, 0.7156], ["Se", "4i", 0.0015, 0, 0.2427], ["Se", "4i", 0.3402, 0, 0.4549], ["S", "4i", 0.2069, 0, 0.1236]], "relaxed_in": "r²SCAN+rVV10", "starting_structure": "a calculated one from the Open Quantum Materials Database"}, "values": {"mean_charges_e": {"Pd": 0.19, "Nb": 1.74, "Se": -0.57, "S": -0.7}, "charges_of_unlike_sites_e": {"Se1": -0.5, "Se2": -0.64}, "mean_basin_volumes_Å3": {"Pd": 17.8, "Nb": 12.6, "Se": 25.4, "S": 23.0}}, "ground_state": {"method": "r²SCAN+rVV10", "program": "our DFT code", "energy_above_hull_meV_per_atom": 4, "magnetic_order": "none"}, "run_times": {"this_property": ["Our DFT code, r²SCAN+rVV10 single point with Bader charges (9 atoms, 480 k-points): 18 s on 16 vCPUs (AMD EPYC)."]}}